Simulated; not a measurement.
{"formula": "AgAuO2", "space_group": "P2_1/c", "property": "spin–orbit splittings at the band edges", "method": {"name": "r²SCAN with spin–orbit coupling", "program": "our DFT code", "known_error": "In our tests on 11 semiconductors with no atom heavier than tellurium, r²SCAN's split-off energies were typically 5% under the measured ones (in Carrier and Wei, arXiv:cond-mat/0403409), while its gaps are usually too narrow, and its spin splittings have had only one test against measurement (Sakano et al., arXiv:1205.3005)."}, "notes": ["The bands, and so the gap, were made self-consistent with spin–orbit coupling, with no atom moved.", "The crystal has an inversion, which with time reversal keeps every level twofold, so no band's spins are split.", "Coordinates of k are in the reciprocal axes of the conventional cell.", "The remaining notes are on the crystal's structure and ground state.", "r²SCAN puts Cu's and Ag's filled d levels too high, so such a compound's gap is typically 0.8 to 1.5 eV too narrow, and can close."], "caution": "The crystal's structure or ground state is in some doubt; see the notes after the results.", "structure": {"cell": {"a": 5.663, "b": 3.852, "c": 5.478, "beta": 104.6}, "sites": [["Ag", "2a", 0, 0, 0], ["Au", "2d", 0.5, 0, 0.5], ["O", "4e", 0.3021, 0.2062, 0.7202]], "relaxed_in": "r²SCAN", "starting_structure": "a calculated one from the Materials Project"}, "values": {"r²SCAN_gap_without_the_coupling_eV": 0.8, "r²SCAN_gap_with_the_coupling_eV": 0.83, "valence_top_at": "Γ", "conduction_bottom_at": "near k = (0.32, 0, −0.35)", "valence_spin_splitting_meV": 0, "valence_spin_splitting_coefficient_α_eV_Å": 0, "conduction_spin_splitting_meV": 0, "conduction_spin_splitting_coefficient_α_eV_Å": 0}, "ground_state": {"method": "r²SCAN", "program": "our DFT code", "energy_above_hull_meV_per_atom": 0, "magnetic_order": "none"}, "notes_on_the_results": {"notes": ["Without the coupling, neither edge is a threefold level that lies clear of the other bands, so no split-off energy is given.", "The remaining notes are on the crystal's structure and ground state.", "Only estimates put some other structures of this formula higher, so one may still be lower. They rest partly on a stored DFT result in VASP's r²SCAN, shifted by a fit to the scale of our DFT code's r²SCAN, and partly on a structure that a learned potential relaxed, and DFT didn't."]}, "run_times": {"this_property": ["Our DFT code, r²SCAN+SOC single point with band energies (8 atoms, 120 k-points, with a search for the band edges over many further k-points): 11 s on 16 vCPUs (AMD EPYC)."]}}